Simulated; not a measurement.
{"material": "amorphous HfO₂", "defect": "Cd in place of Hf", "method": "These results are calculated by density functional theory, in the hybrid HSE06 unless a key names another functional. The film is modelled by 6 periodic cells, with no surface, which were chosen from 12 for a low energy and a wide gap. First the learned potential PET-MAD-S 1.6 quenched them from the melt at about 70 K/ps, with springs to keep hot anions from pairing. r²SCAN then aged each by keeping whichever of over 100 local disturbances lowered it, and r²SCAN+rVV10 relaxed it to zero stress. Plain r²SCAN then relaxed its atoms once more. Each site is a random Hf atom of a cell. The film only relaxes about the defect, and isn't melted or annealed with it, so an impurity that was there during growth may be bonded otherwise. Our plane-wave PAW DFT code relaxed each charge at fixed volume and spin, first in r²SCAN (500 eV) from distorted starts and from the neighbouring charges' structures, and then in HSE06 (450 eV) from the best of those, at Γ. Spin–orbit coupling and zero-point motion are left out. Charged cells have Kumagai and Oba's correction, and vertical levels that of Gake et al., both in our own code, with the film's dielectric constants from perturbation theory in r²SCAN, at Γ in one to three of its cells.", "known_error": "In our tests, mostly on vacancies, H and main-group guests in oxides and nitrides, a site's thermodynamic level in HSE06 moved by 0.05 eV in VASP at the same structures (root mean square), by 0.2 in a cell four times as large, and by 0.2 with 60% more starts, which moved a mean of six sites by 0.1. Most hardly moved, and a few by 1 eV or more. Those starts moved HSE06's vertical levels by 0.4 eV, and formation energies in both HSE06 and r²SCAN by 0.2, apart from two sites in Si₃N₄. Where we compared them, HSE06's gaps of such cells lay from about 1.5 eV under measured ones (SiO₂ and AlN) to about 1 over (Nb₂O₅), so whether a level near an edge is in a real film's gap isn't settled.", "check_against_measurements": "In HSE06, eleven vertical levels in amorphous oxides were 0.9 eV from measured absorption, photoemission and detrapping energies (root mean square), which misses our bar of 0.6, though an absorption also has the attraction that these leave out. The error in a change was 1.2 eV, against 2.1 for predicting none. HSE06's thermodynamic levels in two silicate glasses failed against redox potentials in melts: under 80% of pairs were in order, and changes were worse than predicting none. A melt compensates each charge and these cells don't, and the errors follow the defect's charge, by about 1 eV for each unit.", "definitions": "A level is the Fermi level at which two relaxed charges are equal in energy, whatever barrier lies between them. A vertical level keeps the atoms of its first charge, and has no attraction between electron and hole. Each method's edges are its own highest filled and lowest empty levels of the same cell with nothing added. They can be tail states, and they and the film's own traps can lie on the miscoordinated atoms that a fast quench leaves. U is the level at which a charge gains an electron less that at which it loses one. It is given only at sites where every carrier is on or beside the defect, and the spin on the Cd changes in both steps with no bond between anions made or broken, so its mean needn't be the difference of the mean levels. A carrier counts as spread if under about half of it lies in a sphere of 15 atoms' volume. So small a cell can't hold a shallow, hydrogen-like state. A state with no unpaired electron is spin-restricted. Each method has its own state of each charge, which is the lowest that it found, except that one with a spread carrier has to be 0.7 eV lower to count, and one with a carrier trapped elsewhere 0.5 eV. Charges that weren't tried can be lower, as the film itself can trap further carriers. A bond is any contact within 0.45 Å of the covalent radii's sum that no third atom bridges at over 80°. Formation energies have the Fermi level at the method's own valence edge, and exchange atoms with hcp Cd and hcp Hf. They leave out what the glass itself gained, where undoing the defect shows a gain. If the Cd held all the change, its formal valence would be the charge plus 4. An atom's spin or share is that in its Voronoi cell.", "charges_tried": ["0", "−1", "−2"], "site": "5 of 6", "place_angstrom": [6.43, 3.91, 5.71], "bonds_of_the_Hf_that_was_there_in_r2scan": "O at 2.01, O at 2.04, O at 2.04, O at 2.16, O at 2.17, O at 2.19, O at 2.44 Å", "the_host_cells_atoms_by_number_of_bonds_in_r2scan": {"Hf": {"5": 1, "6": 17, "7": 16, "8": 1, "9": 1}, "O": {"2": 2, "3": 48, "4": 22}}, "structure_before_relaxing_made_from_the_r2scan_host": {"lattice_angstrom": [[11.121, 0.202, -0.323], [0.203, 11.042, -0.149], [-0.323, -0.149, 10.817]], "positions_angstrom": {"Hf1": [4.98, 5.27, 3.17], "Hf2": [10.66, 5.91, 9.07], "Hf3": [10.78, 9.32, 4.62], "Hf4": [8.72, 0.39, 9.89], "Hf5": [2.32, 7.56, 9.04], "Hf6": [1.1, 0.61, 3.82], "Hf7": [5.89, 2.84, 9.09], "Hf8": [9.4, 3.11, 7.99], "Hf9": [2.0, 3.44, 8.98], "Hf10": [10.93, 4.09, 4.29], "Hf11": [3.6, 10.79, 1.56], "Hf12": [7.27, 9.58, 3.83], "Hf13": [7.41, 6.51, 8.43], "Hf14": [3.95, 2.83, 0.96], "Hf15": [3.06, 3.45, 5.33], "Hf16": [5.07, 8.08, 0.46], "Hf17": [4.77, 7.04, 6.09], "Hf18": [9.9, 5.91, 1.85], "Hf19": [1.32, 6.04, 6.31], "Hf20": [1.15, 1.34, 0.29], "Hf21": [9.69, 2.65, 1.61], "Hf22": [2.74, 8.35, 3.7], "Hf23": [10.43, 8.99, 8.41], "Hf24": [6.66, 0.23, 1.15], "Hf25": [2.11, 5.66, 0.87], "Hf26": [8.87, 1.4, 5.24], "Hf27": [3.83, 10.67, 5.91], "Hf28": [0.79, 0.04, 7.75], "Hf29": [7.2, 9.42, 6.94], "Hf30": [5.41, 1.33, 4.02], "Hf31": [8.52, 8.48, 0.38], "Hf32": [6.93, 5.32, 0.62], "Hf33": [4.43, 10.72, 9.2], "Hf34": [0.59, 8.79, 1.26], "Hf35": [8.18, 6.65, 5.09], "O36": [8.67, 4.35, 1.07], "O37": [10.14, 7.97, 1.64], "O38": [5.57, 1.1, 10.1], "O39": [9.6, 5.77, 3.84], "O40": [1.12, 7.64, 5.08], "O41": [0.56, 7.69, 10.29], "O42": [5.56, 6.47, 1.66], "O43": [5.19, 10.17, 0.38], "O44": [9.01, 8.42, 4.2], "O45": [1.25, 2.38, 4.8], "O46": [3.94, 3.25, 9.78], "O47": [5.96, 7.8, 7.59], "O48": [0.91, 9.47, 3.23], "O49": [6.46, 4.76, 9.46], "O50": [1.7, 5.43, 9.55], "O51": [2.92, 0.15, 7.9], "O52": [0.31, 6.98, 7.92], "O53": [10.58, -0.02, 9.11], "O54": [3.12, 10.57, 3.61], "O55": [3.07, 6.75, 7.3], "O56": [9.07, 7.45, 9.44], "O57": [3.5, 6.95, 0.02], "O58": [9.49, 2.67, 3.74], "O59": [3.82, 1.52, 5.39], "O60": [0.0, 3.83, 8.78], "O61": [4.81, 3.33, 3.99], "O62": [5.56, 10.47, 4.6], "O63": [1.73, 7.18, 2.15], "O64": [0.06, 5.55, 0.54], "O65": [4.97, 1.23, 2.02], "O66": [7.13, 9.21, 1.81], "O67": [4.55, 5.03, 5.66], "O68": [10.21, 1.58, 6.78], "O69": [8.44, 3.38, 6.28], "O70": [6.57, 8.01, 5.03], "O71": [6.51, 7.24, 10.26], "O72": [10.36, 2.31, -0.39], "O73": [5.53, 10.49, 7.42], "O74": [10.8, 5.14, 6.0], "O75": [7.87, 2.03, 8.84], "O76": [2.0, 3.34, 0.27], "O77": [7.16, 0.42, 3.14], "O78": [8.53, 7.67, 6.91], "O79": [7.39, 10.06, 10.35], "O80": [1.75, 4.89, 4.66], "O81": [3.7, 8.69, 5.56], "O82": [8.36, -1.0, 8.35], "O83": [6.99, 5.67, 6.59], "O84": [2.42, 1.56, 2.18], "O85": [3.38, 4.58, 2.01], "O86": [4.05, 6.82, 4.01], "O87": [1.18, 1.61, 9.02], "O88": [6.84, 5.29, 4.09], "O89": [5.77, 3.83, 1.31], "O90": [3.92, 8.78, 2.04], "O91": [2.39, 3.99, 7.09], "O92": [8.87, 5.04, 8.53], "O93": [8.27, 1.39, 0.86], "O94": [10.12, 9.84, -0.04], "O95": [8.08, 10.58, 5.48], "O96": [11.11, 1.24, 1.8], "O97": [1.44, 9.28, 8.47], "O98": [1.82, 10.35, 0.72], "O99": [5.49, 3.0, 7.24], "O100": [10.67, 9.74, 6.53], "O101": [1.69, 10.79, 5.66], "O102": [6.91, 2.06, 5.01], "O103": [10.45, 11.26, 4.11], "O104": [3.31, 0.96, -0.1], "O105": [8.13, 6.72, 1.45], "O106": [3.96, 8.71, 9.39], "O107": [11.02, 4.19, 2.27], "Cd108": [6.43, 3.91, 5.71]}}, "gap_in_hse06_ev": 5.72, "gap_in_r2scan_ev": 4.56, "levels": [{"charges": "0/−1", "above_valence_edge_in_hse06_ev": 1.98, "below_conduction_edge_in_hse06_ev": 3.73, "above_valence_edge_in_r2scan_ev": 1.0, "notes_on_hse06": ["Here the spin changes on the atoms beside the Cd, and hardly on the Cd itself."]}, {"charges": "−1/−2", "above_valence_edge_in_hse06_ev": 1.15, "below_conduction_edge_in_hse06_ev": 4.57, "above_valence_edge_in_r2scan_ev": 0.38, "notes_on_hse06": ["Here the spin changes on the atoms beside the Cd, and hardly on the Cd itself."]}, {"charges": "0/−2", "above_valence_edge_in_hse06_ev": 1.56, "below_conduction_edge_in_hse06_ev": 4.15, "above_valence_edge_in_r2scan_ev": 0.69}], "vertical_levels": [{"from_charge": "−1", "to_charge": "−2", "above_valence_edge_in_hse06_ev": 2.86, "below_conduction_edge_in_hse06_ev": 2.86}], "states_in_hse06": [{"charge": "0", "unpaired_electrons": 0, "carriers": "on or beside the defect", "lowest_of_the_charges_tried_at_fermi_levels": "below 1.56 eV", "formation_energy_in_r2scan_ev": 9.88, "bonds_of_the_added_Cd": "O at 2.07, O at 2.07, O at 2.25, O at 2.34 Å", "new_bonds_between_anions": ["O46–O99 at 1.45 Å"], "other_minima": [{"uncorrected_energy_over_this_in_hse06_ev": 0.09, "unpaired_electrons": 0}, {"uncorrected_energy_over_this_in_hse06_ev": 0.48, "unpaired_electrons": 0}, {"uncorrected_energy_over_this_in_hse06_ev": 0.6, "unpaired_electrons": 2, "carriers": "some trapped elsewhere in the film"}], "unpaired_electrons_tried_in_either_method": [0, 2], "starts": {"HSE06": 4, "r²SCAN": 28}, "largest_force_ev_per_angstrom": 0.03, "relaxed_positions_of_atoms_that_moved_over_0.15_angstrom": {"Hf1": [4.95, 5.35, 3.36], "Hf7": [6.08, 2.77, 9.56], "Hf10": [10.59, 4.13, 4.38], "Hf14": [3.85, 2.85, 1.43], "Hf15": [2.83, 3.47, 5.16], "Hf20": [1.17, 1.2, 0.19], "Hf30": [5.53, 1.46, 4.11], "O38": [5.6, 0.96, 10.16], "O39": [9.35, 5.63, 3.67], "O45": [1.05, 2.38, 4.77], "O46": [4.13, 3.2, 8.88], "O53": [10.69, -0.05, 9.23], "O58": [9.35, 2.55, 3.56], "O60": [0.03, 3.87, 8.57], "O61": [4.6, 3.25, 3.47], "O66": [7.26, 9.29, 1.89], "O67": [4.35, 4.94, 5.46], "O68": [10.11, 1.34, 6.89], "O69": [9.18, 3.4, 5.94], "O70": [6.59, 8.16, 5.17], "O74": [10.47, 5.68, 5.8], "O76": [2.31, 3.42, 0.15], "O77": [7.25, 0.54, 3.25], "O80": [1.45, 4.89, 4.63], "O83": [6.79, 5.8, 6.59], "O85": [3.33, 4.74, 2.06], "O88": [6.76, 5.6, 4.05], "O89": [5.68, 3.62, 0.64], "O91": [2.21, 4.02, 6.94], "O99": [5.0, 2.7, 7.83], "O102": [6.89, 2.11, 5.37], "Cd108": [6.19, 3.87, 6.19]}}, {"charge": "−1", "unpaired_electrons": 1, "carriers": "on or beside the defect", "formation_energy_in_r2scan_ev": 10.88, "correction_included_in_hse06_ev": 0.16, "bonds_of_the_added_Cd": "O at 2.06, O at 2.06, O at 2.28, O at 2.35 Å", "atoms_with_most_spin": [{"atom": "O99", "spin": 0.91, "from_the_added_atom_angstrom": 2.3, "bonds": "Hf at 2.04, Cd at 2.28 Å"}], "other_minima": [{"uncorrected_energy_over_this_in_hse06_ev": -0.31, "unpaired_electrons": 1, "carriers": "some trapped elsewhere in the film"}, {"uncorrected_energy_over_this_in_hse06_ev": -0.22, "unpaired_electrons": 1, "carriers": "some trapped elsewhere in the film"}], "unpaired_electrons_tried_in_either_method": [1], "starts": {"HSE06": 4, "r²SCAN": 13}, "largest_force_ev_per_angstrom": 0.043, "relaxed_positions_of_atoms_that_moved_over_0.15_angstrom": {"Hf7": [5.95, 2.86, 9.55], "Hf10": [10.68, 4.07, 4.44], "Hf15": [2.95, 3.45, 5.2], "Hf30": [5.46, 1.47, 4.05], "O58": [9.4, 2.57, 3.6], "O61": [4.53, 3.28, 3.56], "O67": [4.41, 4.97, 5.47], "O68": [10.14, 1.43, 6.84], "O69": [8.98, 3.42, 5.95], "O70": [6.53, 8.15, 5.09], "O83": [6.74, 5.87, 6.55], "O85": [3.46, 4.7, 1.82], "O88": [6.77, 5.53, 3.97], "O89": [5.92, 3.64, 0.82], "O92": [8.86, 5.07, 8.31], "O99": [5.35, 2.78, 7.61], "O102": [6.87, 2.03, 5.27], "Cd108": [6.45, 3.91, 5.97]}}, {"charge": "−2", "unpaired_electrons": 0, "lowest_of_the_charges_tried_at_fermi_levels": "above 1.56 eV", "formation_energy_in_r2scan_ev": 11.26, "correction_included_in_hse06_ev": 0.5, "bonds_of_the_added_Cd": "O at 2.07, O at 2.07, O at 2.15, O at 2.34 Å", "unpaired_electrons_tried_in_either_method": [0], "starts": {"HSE06": 2, "r²SCAN": 10}, "largest_force_ev_per_angstrom": 0.014, "relaxed_positions_of_atoms_that_moved_over_0.15_angstrom": {"Hf10": [10.69, 4.08, 4.44], "Hf14": [3.86, 2.9, 1.2], "O46": [3.94, 3.28, 9.99], "O58": [9.43, 2.56, 3.6], "O61": [4.39, 3.23, 3.59], "O67": [4.41, 4.96, 5.45], "O68": [10.18, 1.41, 6.83], "O69": [9.03, 3.4, 5.96], "O70": [6.56, 8.15, 5.09], "O74": [10.79, 5.29, 6.07], "O80": [1.6, 4.85, 4.66], "O83": [6.77, 5.83, 6.56], "O85": [3.31, 4.75, 1.92], "O88": [6.77, 5.56, 3.99], "O92": [8.86, 5.03, 8.35], "O99": [5.19, 2.79, 7.52], "Cd108": [6.37, 3.85, 6.07]}}]}